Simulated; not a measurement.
{"formula": "YHfRh", "space_group": "C2/m", "property": "Bader charges", "method": {"name": "r²SCAN, with Bader's analysis of the density", "program": "our DFT code", "known_error": "In our tests on over 100 crystals, our DFT code's and VASP's mean charges of an element differed by 0.01 e in the median, and by about 0.3 e at most, in perchlorates, where our DFT code's match a calculation with all the electrons."}, "notes": ["A Bader charge is not an oxidation state: in a salt it's usually smaller, and in an alloy it also counts how the atoms share the space.", "Our own script averages the atoms' charges, and gives any maximum of the density on a bond between two like atoms of a non-metal or metalloid to those atoms.", "Electrons between the atoms, as in an electride, count as an atom's unless the density has a maximum there.", "The values leave out spin–orbit coupling."], "caution": "The crystal's structure or ground state is in some doubt; see the notes after the results.", "values": {"mean_charges_e": {"Y": 1.47, "Hf": 0.72, "Rh": -2.19}, "mean_basin_volumes_Å3": {"Y": 17.2, "Hf": 21.8, "Rh": 28.1}}, "structure": {"cell": {"a": 11.536, "b": 3.761, "c": 7.565, "beta": 125.21}, "sites": [["Y", "4i", 0.0835, 0, 0.3565], ["Hf", "4i", 0.3293, 0, 0.9267], ["Rh", "4i", 0.3549, 0, 0.3008]], "relaxed_in": "r²SCAN", "starting_structure": "a calculated one from the Open Quantum Materials Database"}, "ground_state": {"method": "r²SCAN", "program": "our DFT code", "energy_above_hull_meV_per_atom": 49, "magnetic_order": "ferromagnetic", "kind_of_order_is_decided_in_this_method": false}, "notes_on_the_results": {"notes": ["The remaining notes are on the crystal's structure and ground state.", "The crystal lies 49 meV per atom above another structure of this formula, one built by analogy with a form of TbRhSb, in space group Pnma.", "The magnetic order is undecided, since the lowest states are too close to rank with confidence. DFT often gives a metal weak moments that the real one lacks, so this one's may not be real."]}, "run_times": {"this_property": ["Our DFT code, r²SCAN single point with Bader charges (6 atoms, 756 k-points, spin-polarised): 68 s on 16 vCPUs (AMD EPYC)."]}}